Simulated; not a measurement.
{"formula": "Rb3NaBr4", "space_group": "Cmmm", "property": "band gap", "method": {"name": "HSE06, without phonons or spin–orbit coupling, but for the values that name the coupling", "program": "dft"}, "notes": ["The change that spin–orbit coupling makes to the gap is from HSE06 made self-consistent with it."], "structure": {"cell": {"a": 9.424, "b": 13.262, "c": 4.681}, "sites": [["Rb", "2a", 0, 0, 0], ["Rb", "4f", 0.25, 0.25, 0.5], ["Na", "2b", 0.5, 0, 0], ["Br", "4h", 0.2739, 0, 0.5], ["Br", "4i", 0, 0.2653, 0]], "relaxed_in": "r²SCAN+rVV10", "starting_structure": "a calculated one from the Alexandria database"}, "values": {"band_gap_eV": 5.32, "gap_type": "direct", "valence_top_at": "Γ", "conduction_bottom_at": "Γ", "least_direct_gap_eV": 5.32, "band_gap_with_spin_orbit_eV": 5.15, "least_direct_gap_with_spin_orbit_eV": 5.15}, "ground_state": {"method": "r²SCAN+rVV10", "program": "dft", "energy_above_hull_meV_per_atom": 37, "band_gap_eV": 4.68, "magnetic_order": "none"}, "notes_on_the_results": {"on_the_method": {"known_error": "In our tests on ten ionic halides to which it gave 4 to 6 eV, HSE06 was 1.1 to 2.6 eV narrower than the measured band gap."}}, "run_times": {"this_property": ["HSE06 single point (8 atoms, 16 k-points): 10 s on 16 vCPUs (Intel Xeon).", "r²SCAN+SOC single point with band energies (8 atoms, 24 k-points, with a search for the band edges over many further k-points): 14 s on 16 vCPUs (Intel Xeon).", "HSE06+SOC single point (8 atoms, 16 k-points): 28 s on 16 vCPUs (Intel Xeon).", "r²SCAN single point, 2 runs (8 atoms): 7 s (32 k-points) and 11 s (120 k-points) on 4 vCPUs (Intel Xeon).", "r²SCAN single point with band energies, 2 runs (8 atoms, 32 k-points): 7 s (bands at 5 k-points) and 17 s (bands at 79 k-points) on 4 vCPUs (Intel Xeon).", "Together these used 17 vCPU-minutes."]}}